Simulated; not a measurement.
{"formula": "Rb4BaU3O12", "space_group": "Im-3m", "property": "refractive index and optical absorption", "method": {"name": "r²SCAN with spin–orbit coupling, by independent particles, with the shift that would give HSE06's gap without the coupling, and without excitons, local fields or phonons", "program": "dft", "known_error": "In our tests it missed 15 measured gaps of compounds of Tl, Pb or Bi by 0.4 eV on average, mostly too low, and eight refractive indices were 4% too high."}, "notes": ["Each transition is smeared by 0.1 eV, which limits how well an onset is placed.", "The remaining notes are on the crystal's structure and ground state.", "Where empty 5f levels set the gap, that in r²SCAN can be far narrower than a hybrid functional's, and we haven't tested it against measurement.", "With spin–orbit coupling a gap in r²SCAN is usually too narrow, so it needn't be nearer the real one than the gap without."], "caution": "Some of these results are doubtful; see the notes after them.", "structure": {"cell": {"a": 8.884}, "sites": [["Rb", "8c", 0.25, 0.25, 0.25], ["Ba", "2a", 0, 0, 0], ["U", "6b", 0, 0.5, 0.5], ["O", "12d", 0.25, 0, 0.5], ["O", "12e", 0.2854, 0, 0]], "relaxed_in": "r²SCAN", "starting_structure": "a calculated one from the Alexandria database"}, "values": {"refractive_index_at_long_wavelengths": 1.95, "electronic_permittivity": 3.8, "refractive_index_at_589_nm": 2.0, "abbe_number": 22, "onset_of_direct_absorption_at_1_per_μm_eV": 3.55, "onset_above_band_gap_eV": 0.27, "onset_of_direct_absorption_at_10_per_μm_eV": 4.07, "direct_absorption_at_589_nm_per_μm": 0, "efficiency_of_an_ideal_solar_cell_0.5_μm_thick_by_direct_absorption_percent": 1.2}, "ground_state": {"method": "r²SCAN", "program": "dft", "energy_above_hull_meV_per_atom": 20, "magnetic_order": "none"}, "notes_on_the_results": {"notes": ["Every transition is moved up by 1.57 eV, which without the coupling would make the least direct gap 3.84 eV, as in HSE06. The coupling narrows r²SCAN's least direct gap by 0.55 eV, to 1.71 eV, which the shift makes 3.29 eV. It narrows r²SCAN's band gap by 0.56 eV, and the same change turns the 3.84 eV in HSE06 into 3.28 eV.", "Up to 10 eV, the mean ε₂, smoothed by 0.1 eV, has peaks of 2.3 at 5.8 eV, 2.7 at 7.4 eV and 3.2 at 8.4 eV.", "Without the coupling, by the same functional and shift, absorption would reach 1 per μm at 4.03 eV, which is 0.19 eV above its band gap of 3.84 eV; the index at 589 nm would be 2.01; the Abbe number would be 22.8; a film's efficiency would be 0.0%.", "With an empty 5f shell, the real absorption can begin far under HSE06's gap. UO₃'s begins about 1 eV under it (Wei et al., Chem. Sci. 16, 6744, 2025), and uranyl salts absorb from 2.5 eV (Skrodzki et al., Sci. Rep. 8, 11629, 2018), though our HSE06 gives UO₂F₂ a gap of 5.0 eV. r²SCAN misplaces the f levels of uranium, so the transitions from or to them are unreliable.", "HSE06's own gap with the coupling is 3.10 eV, where this spectrum takes 3.28."]}, "run_times": {"this_property": ["HSE06 single point with band energies (20 atoms, 3×3×3 k-mesh, bands at 3 k-points): 34 s on 16 vCPUs (AMD EPYC).", "r²SCAN+SOC single point with band energies (20 atoms, 3×3×3 k-mesh, with a search for the band edges over many further k-points): 13 s on 16 vCPUs (Intel Xeon).", "r²SCAN+SOC single point with independent-particle optics (20 atoms, 4×4×4 k-mesh, 24×24×24 k-mesh for the optics, 222 empty bands): 49 min on 32 vCPUs (AMD EPYC).", "r²SCAN single point with independent-particle optics (20 atoms, 4×4×4 k-mesh, 24×24×24 k-mesh for the optics, 191 bands): 76 s on 16 vCPUs (AMD EPYC).", "r²SCAN single point with independent-particle optics (20 atoms, 4×4×4 k-mesh, 191 bands, k·p interpolation between the k-points): 70 s on 4 vCPUs (Intel Xeon).", "Together these used 27 vCPU-hours."]}}